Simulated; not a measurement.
{"what": "The least recoil energy that knocks MoF₃S off a surface, as in sputtering and in the ion step of plasma atomic layer etching", "surface": "a monolayer of MoS₂, then modified (added F: 4 in the cell, or 2.9 per nm²)", "kick": "It's given to the group MoF₃S, led by its Mo, along the outward normal. All its atoms get the same velocity, whereas a real collision usually hits one. Of a recoil of the Mo alone, only 52% would be the motion of the group as a whole, so its threshold could be quite different.", "series": "Other records change the material, its ending, the modifier, its coverage, the kicked atoms or the angle.", "method": "Born–Oppenheimer molecular dynamics in plane-wave PAW DFT, with r²SCAN in VASP, a cutoff of 400 eV and no dipole correction. It has Γ alone, Gaussian smearing of 0.08 eV, whose free energy it follows, and the PAW files F, Mo and S.", "search": "The kicked atoms are given one common velocity, and the rest start still, at 0 K. Velocity Verlet moves them on VASP's forces, with no thermostat and a time step that keeps each move under about 0.1 Å. As bonds stretch, the electrons are solved again from spin-polarised starts, and a lower state is taken. A trial near the threshold then goes back to about where that state became the lower. The energy that it still gains is added to the outward motion of the kicked atoms and their ligands. A trial ends once the leading atom has turned back, or has come clear, with whatever it carries, by 2.5 Å more than the covalent radii's sum and at least 4 Å, or by 0.8 Å less once it's over the whole slab and pulled by under 0.2 eV/Å. One that does neither in 1.6 ps or 700 steps, or that nears the slab's next image, counts as not leaving. One that is clear counts as leaving if it has energy to spare. That is its kinetic energy along the normal, less the binding that remains and the numerical drift of the total energy, of which a hot molecule, or one with atoms that weren't kicked, is charged only its rise's share. The binding comes from the slab and the fragment calculated apart, each neutral and as it stands. Kicks are tried until one that takes it off and one that doesn't lie within 6%. That assumes that a stronger kick never does less, which can fail where the atom runs into others or can take them with it. Where that seemed likely, a weaker kick was tried too.", "limits": "This is one site and one direction, and counts only the first flight. What leaves is taken to be neutral, and the electrons stay in their lowest state that was found. Their total spin is free to change, which a real flight may be too quick for, and would then cost more. There are no vibrations, which would spread the threshold, and no spin–orbit coupling, which would lower it for a heavy open-shell atom. It isn't the ion energy at which sputtering begins, since an ion passes on only part of its energy, and that has to be turned outwards.", "check_against_measurements": "Three thresholds in r²SCAN were checked against electron-beam damage. A threshold's largest part is the energy to free an atom, which was checked by 24 elements' cohesive energies, without zero-point or spin–orbit terms. In r²SCAN those are a mean of 0.36 eV (6%) off, and the differences between elements 0.51 eV (25%), of which 94% have the right sign. The three thresholds meet the marks that were set beforehand, and those differences miss theirs, of 20%. Neither check has a surface of this sort, so it's unchecked.", "slab": "Mo₁₆F₄S₃₂, over 140 Å². The sheet has the bulk crystal's lattice, and hangs free. The modified layer is the lowest, in r²SCAN+rVV10 in our DFT code, of those that learned potentials proposed after 8,391 trial structures. A plasma leaves a layer that is less ordered, and often thicker. Its lattice is r²SCAN+rVV10's, from our DFT code. Its free atoms were relaxed in r²SCAN in VASP, to a largest force of 0.04 eV/Å.", "threshold_in_r²SCAN": {"eV": 2.24, "between_eV": [2.202, 2.295], "found": "where the spare energy vanishes, by interpolation", "the_Mo_leaves_just_above_it_as": "MoF₃S", "ratio_to_the_frozen_removal_energy": 1.11}, "the_kicked_atoms": {"about": "In r²SCAN, before the kick. Bonds are judged by distance, up to 1.25 times the covalent radii's sum, but none is counted between a compound's cations, and only one for an H on a non-metal. Bader's charges scatter by about 0.1 e between like atoms.", "kicked_mass_Da": 185.0, "depth_of_the_Mo_under_the_highest_atom_Å": 1.57, "bonds_to_the_rest_Å": {"Mo–S": [2.37]}, "bonds_within_the_group_Å": {"Mo–S": [2.09], "Mo–F": [1.88, 1.88, 1.89]}, "Bader_charges_e": {"the_kicked_Mo": 2.05, "the_whole_group": 0.17, "mean_of_the_atoms_that_hold_it": {"S": -0.61}}, "the_slab's_gap_on_these_k_points_eV": 0.33}, "frozen_removal_energy": {"about": "The energy to take the kicked atoms far away with every atom frozen, theirs and the slab's, as single points on the r²SCAN structure. The slab and the free atoms are each neutral, and each the lowest that a few starting spins led to. The other methods start from r²SCAN's electronic states, and only rVV10 has long-range dispersion. Nothing relaxes, so it's more than a desorption energy.", "eV": {"r²SCAN": 2.02, "r²SCAN+rVV10": 2.37, "PBEsol": 2.28, "RPBE": 1.44, "HSE06": 1.57}, "the_methods": "agree that it costs energy", "spread_eV": 0.93, "spread_%_of_r²SCAN's": 46.3, "moments_in_r²SCAN_μB": {"free MoF₃S": 1, "the slab that is left": 1.0}, "note": "HSE06's value counts from a spin-polarised run of the whole slab, which ended with no net moment, but 0.03 eV under the run without spin."}, "trials_in_r²SCAN": [{"kick_eV": 2.202, "outcome": "MoF₃S comes clear, but would fall back", "after_fs": 312, "steps_calculated": 109, "highest_rise_of_the_group's_centre_Å": 1.8, "kinetic_energy_along_the_normal_eV": 0.03, "binding_that_remains_eV": 0.09, "spare_eV": -0.06, "gained_by_changes_of_spin_state_eV": 0.04, "drift_of_the_total_energy_%_of_the_kick": 0.1}, {"kick_eV": 2.295, "outcome": "MoF₃S leaves", "after_fs": 247, "steps_calculated": 91, "highest_rise_of_the_group's_centre_Å": 1.91, "kinetic_energy_along_the_normal_eV": 0.18, "binding_that_remains_eV": 0.08, "spare_eV": 0.09, "gained_by_changes_of_spin_state_eV": 0.04, "drift_of_the_total_energy_%_of_the_kick": 0.7}, {"kick_eV": 2.387, "outcome": "MoF₃S leaves", "after_fs": 227, "steps_calculated": 85, "highest_rise_of_the_group's_centre_Å": 1.98, "kinetic_energy_along_the_normal_eV": 0.3, "binding_that_remains_eV": 0.06, "spare_eV": 0.23, "gained_by_changes_of_spin_state_eV": 0.04, "drift_of_the_total_energy_%_of_the_kick": 0.6}, {"kick_eV": 3.127, "outcome": "MoF₃S leaves", "after_fs": 162, "steps_calculated": 57, "highest_rise_of_the_group's_centre_Å": 2.08, "kinetic_energy_along_the_normal_eV": 1.0, "binding_that_remains_eV": 0.06, "spare_eV": 0.92, "gained_by_changes_of_spin_state_eV": 0.03, "drift_of_the_total_energy_%_of_the_kick": 0.5}], "the_slowest_flight_that_left": {"about": "In r²SCAN, after the kick of 2.295 eV. The rise, the kinetic energy and the pull are along the normal, for the centre of mass of the kicked atoms with any ligands that hung on them, less any that have broken away. Their moment is that within the PAW spheres, which hold only part of it.", "columns": ["fs", "rise_Å", "kinetic_energy_eV", "the_cell's_potential_energy_eV", "pull_back_eV_per_Å", "moment_μB"], "rows": [[37.46, 0.54, 1.57, 0.59, 1.83, 0.0], [83.23, 1.03, 0.73, 1.32, 1.56, 0.53], [158.42, 1.51, 0.24, 1.69, 0.38, 0.96]], "hardest_pull_eV_per_Å": 1.94, "at_a_rise_of_Å": 0.62, "as_MoF₃S_comes_clear": {"angle_from_the_normal_deg": 22, "kinetic_energy_of_its_sideways_motion_eV": 0.03, "kinetic_energy_of_its_rotation_and_vibration_eV": 0.04, "kinetic_energy_of_the_slab_eV": 0.55, "largest_move_of_an_atom_of_the_slab_Å": 0.3}}, "tests_of_the_method": {"The frozen removal energy in r²SCAN on a shifted 2×2 mesh": {"eV": 2.04, "difference_eV": 0.02, "difference_%": 1.0}}, "structure": {"about": "In Å, with atoms counted from 0.", "cell": [[12.693, 0.0, 0.0], [-6.346, 10.992, 0.0], [0.0, 0.0, 21.0]], "symbols": ["S", "S", "S", "S", "S", "S", "S", "S", "S", "S", "S", "S", "S", "S", "S", "S", "Mo", "Mo", "Mo", "Mo", "Mo", "Mo", "Mo", "Mo", "Mo", "Mo", "Mo", "Mo", "Mo", "Mo", "Mo", "Mo", "S", "S", "S", "S", "S", "S", "S", "S", "S", "S", "S", "S", "S", "S", "S", "S", "F", "F", "F", "F"], "positions": [[1.596, 0.942, 2.005], [0.017, 3.674, 1.991], [-1.652, 6.359, 1.944], [-3.208, 9.159, 1.972], [4.792, 0.917, 2.009], [3.189, 3.685, 1.995], [1.631, 6.471, 1.94], [-0.153, 9.069, 1.852], [7.904, 0.739, 2.247], [6.355, 3.631, 2.033], [4.794, 6.379, 1.958], [3.156, 9.172, 2.012], [11.103, 0.898, 2.018], [9.51, 3.604, 2.021], [7.925, 6.376, 1.971], [6.342, 9.193, 1.986], [0.008, 1.845, 3.569], [-1.583, 4.572, 3.539], [-3.199, 7.311, 3.523], [-4.764, 10.084, 3.547], [3.186, 1.854, 3.562], [1.604, 4.632, 3.534], [-0.076, 7.371, 3.432], [-1.625, 10.058, 3.533], [6.363, 1.832, 3.61], [4.764, 4.585, 3.57], [3.282, 7.4, 3.451], [1.842, 11.798, 7.554], [9.551, 1.798, 3.619], [7.937, 4.566, 3.572], [6.356, 7.324, 3.525], [4.782, 10.081, 3.551], [1.602, 0.928, 5.111], [0.028, 3.712, 5.101], [-1.585, 6.421, 5.064], [-3.195, 9.142, 5.089], [4.759, 0.886, 5.11], [3.159, 3.707, 5.116], [1.614, 6.57, 4.994], [-0.029, 9.14, 4.981], [7.982, 0.843, 5.191], [6.346, 3.679, 5.142], [4.765, 6.449, 5.087], [-0.125, 11.296, 8.036], [11.146, 0.88, 5.148], [9.55, 3.675, 5.12], [7.927, 6.416, 5.107], [6.349, 9.151, 5.098], [3.411, 9.041, 4.768], [2.866, 11.999, 9.121], [1.828, 13.684, 7.583], [2.801, 10.2, 7.32]], "held_atoms": [], "kicked_atoms": [27, 43, 49, 50, 51], "direction_of_the_kick": [0, 0, 1], "moves_of_over_0.2_Å_by_the_end_of_the_trial_at_2.295_eV": {"S 1": [-0.05, -0.09, 0.18], "S 12": [-0.07, -0.01, 0.26], "S 13": [-0.02, -0.03, 0.25], "Mo 16": [-0.01, -0.06, 0.21], "Mo 27": [-0.02, 0.35, 2.11], "Mo 28": [-0.07, 0.02, 0.3], "Mo 29": [0.0, 0.0, 0.22], "S 40": [-0.02, 0.19, 0.18], "S 41": [-0.03, 0.01, 0.22], "S 43": [-0.03, 0.19, 1.87], "S 44": [-0.03, -0.07, 0.23], "S 45": [0.02, 0.06, 0.24], "F 49": [-0.44, -0.02, 2.31], "F 50": [0.09, 0.19, 1.37], "F 51": [-0.12, 0.79, 1.15]}}, "run_times": ["r²SCAN relaxation in VASP (52 atoms): 1,520 s on 16 vCPUs (AMD EPYC).", "single point in VASP (r²SCAN), 8 runs (47 to 52 atoms): 110 to 430 s each on 16 vCPUs (AMD EPYC, Intel Xeon).", "single points of a free atom or molecule in VASP, in several spin states (r²SCAN), 5 runs (5 atoms): 131 to 200 s each on 16 vCPUs (AMD EPYC, Intel Xeon).", "a leg of a r²SCAN trajectory in VASP, 7 runs (52 atoms): 734 to 4,565 s each on 16 vCPUs (AMD EPYC, Intel Xeon).", "single points in VASP (r²SCAN, r²SCAN+rVV10, PBEsol, RPBE), 2 runs (47 to 52 atoms): 225 to 294 s each on 16 vCPUs (AMD EPYC).", "single points of a free atom or molecule in VASP, in several spin states (r²SCAN, r²SCAN+rVV10, PBEsol, RPBE) (5 atoms): 424 s on 16 vCPUs (AMD EPYC).", "r²SCAN single point in VASP, with Bader's charges by critic2 (52 atoms): 140 s on 16 vCPUs (AMD EPYC).", "single points in VASP (r²SCAN, HSE06), 2 runs (47 to 52 atoms): 358 to 858 s each on 16 vCPUs (AMD EPYC).", "single points of a free atom or molecule in VASP, in several spin states (r²SCAN, HSE06) (5 atoms): 355 s on 16 vCPUs (AMD EPYC)."]}